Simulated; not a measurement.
{"formula": "Rb3Cd2Br7", "space_group": "I4/mmm", "property": "electric field gradients and quadrupole couplings", "method": {"name": "r²SCAN+rVV10", "program": "dft", "known_error": "In our tests on 74 crystals, 83 quadrupole couplings of various elements lay typically 10% from the measured ones, and within 25% four times in five, though small ones can be far off."}, "notes": ["The gradients are for atoms at rest. Vzz is the tensor's principal value of largest size. A coupling is the size of eQVzz/h, for the isotope's tabulated quadrupole moment Q (Stone, IAEA, INDC(NDS)-0833, 2021). A site's number counts its element's sites in the structure's order.", "The remaining notes are on the crystal's structure and ground state.", "The gap of a halide in r²SCAN+rVV10 is typically 25 to 35% too narrow, by our tests."], "structure": {"cell": {"a": 5.462, "c": 27.522}, "sites": [["Rb", "2a", 0, 0, 0], ["Rb", "4e", 0, 0, 0.1783], ["Cd", "4e", 0, 0, 0.3985], ["Br", "2b", 0, 0, 0.5], ["Br", "4e", 0, 0, 0.3009], ["Br", "8g", 0, 0.5, 0.0947]], "relaxed_in": "r²SCAN+rVV10", "starting_structure": "a calculated one from the Alexandria database"}, "values": {"sites": {"Rb1": {"Vzz_1e21_V_per_m2": 0.59, "asymmetry": 0.0, "isotope": "87Rb", "quadrupole_coupling_size_MHz": 1.9, "highest_NQR_line_MHz": 0.951}, "Rb2": {"Vzz_1e21_V_per_m2": -1.47, "asymmetry": 0.0, "isotope": "87Rb", "quadrupole_coupling_size_MHz": 4.76, "highest_NQR_line_MHz": 2.38}, "Cd": {"Vzz_1e21_V_per_m2": -2.53, "asymmetry": 0.0}, "Br1": {"Vzz_1e21_V_per_m2": 25.8, "asymmetry": 0.0, "Vzz_axis": "along c (towards a neighbouring Cd)", "isotope": "79Br", "quadrupole_coupling_size_MHz": 193, "highest_NQR_line_MHz": 96.3}, "Br2": {"Vzz_1e21_V_per_m2": 17.6, "asymmetry": 0.0, "Vzz_axis": "along c (towards a neighbouring Cd)", "isotope": "79Br", "quadrupole_coupling_size_MHz": 131, "highest_NQR_line_MHz": 65.6}, "Br3": {"Vzz_1e21_V_per_m2": 24.2, "asymmetry": 0.1, "Vzz_axis": "at right angles to c (towards a neighbouring Cd)", "isotope": "79Br", "quadrupole_coupling_size_MHz": 180, "highest_NQR_line_MHz": 90.4}}}, "ground_state": {"method": "r²SCAN+rVV10", "program": "dft", "energy_above_hull_meV_per_atom": 33, "magnetic_order": "none"}, "notes_on_the_results": {"notes": ["By Löwdin's projections, Br1's p orbital along the axis of Vzz holds 1.79 electrons, and the two across it 1.96 each on average; Br2's p orbital along the axis of Vzz holds 1.82 electrons, and the two across it 1.95 each on average; Br3's p orbital along the axis of Vzz holds 1.80 electrons, and the two across it 1.95 each on average. These counts move charge from anions to cations, so they compare only between sites with like neighbours, and to about 0.03 electron. In our tests an imbalance of under 0.2 electron followed the gradient poorly."]}, "run_times": {"this_property": ["r²SCAN+rVV10 single point with electric field gradients (12 atoms, 100 k-points): 25 s on 4 vCPUs (Intel Xeon).", "r²SCAN+rVV10 single point (12 atoms, 100 k-points): 35 s on 4 vCPUs (Intel Xeon).", "Together these used 4.0 vCPU-minutes."]}}